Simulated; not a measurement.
{"series": "CHNC(CH3)NC*, on the clean faces of conductors", "what_changes": "the face", "about": "These values are gathered from the members' own records, and the series may have further members that aren't given here. A pair of members is compared in the methods that have both. The methods disagree on it if two put it in opposite orders, each by more than any stated margin, and it's otherwise too close to tell if one is within that margin. Signs are counted likewise. A percentage is null where the mean size is within the margin. Agreement between methods doesn't show that they're right.", "quantities": [{"quantity": "the energy of 4 CH4(g) + 2 NH3(g) → CHNC(CH3)NC* + 9 H2(g), in eV", "methods_and_checks": ["Plane-wave PAW DFT. rev-vdW-DF2 made the structures and vibrations, from starts that learned potentials proposed, and r²SCAN+rVV10, optB88-vdW and RPBE are single points on those structures. optB88-vdW is close kin to rev-vdW-DF2, so their agreement shows little, and RPBE has no dispersion, so it binds large fragments too weakly. A star marks what is adsorbed. Each fragment is alone in its cell on a clean face, where a film that grows is crowded and rough. Energies are electronic, with no zero-point energy unless they say so. Against 9 binding energies of H, O and small molecules on Ru, Rh and Ir, derived from measurements, the mean absolute error was 0.33 eV (29% of the mean size) in rev-vdW-DF2, 0.49 (43%) in r²SCAN+rVV10, 0.33 (29%) in optB88-vdW and 0.29 (25%) in RPBE. In rev-vdW-DF2, all of them were too strong. RPBE's error is mostly that of NH₃ and two alkanes, which it binds too weakly or not at all. In rev-vdW-DF2, 7 differences between them of over 0.2 eV (0.61 on average) were 25% off, and 100% had the right sign. So rev-vdW-DF2 missed our pass mark (0.2 eV and 25%, with differences under 50% off and 85% right in sign). Trends between faces are barely tested. No measured case had a halogen, a precursor or a large ligand, or was on Mo or a compound."], "members": [{"member": "Co(0001)", "note": "In DFT 1 of its 5 starts didn't stay whole, and the lowest of those became CNC(CH3)NC* + H*, so this minimum may be a high and short-lived one, whose energy is no guide to how strongly the face binds it.", "rev-vdW-DF2": 5.16, "r²SCAN+rVV10": 6.3, "optB88-vdW": 5.16, "RPBE": 7.21}, {"member": "CoAl(110)", "rev-vdW-DF2": 4.71, "r²SCAN+rVV10": 5.26, "optB88-vdW": 4.73, "RPBE": 6.51}, {"member": "CoSi(100)", "rev-vdW-DF2": 5.59, "r²SCAN+rVV10": 6.29, "optB88-vdW": 5.52, "RPBE": 7.33}, {"member": "Ir(111)", "rev-vdW-DF2": 4.29, "r²SCAN+rVV10": 4.85, "optB88-vdW": 4.34, "RPBE": 6.19}, {"member": "Ni(111)", "rev-vdW-DF2": 5.11, "r²SCAN+rVV10": 5.99, "optB88-vdW": 5.09, "RPBE": 7.07}, {"member": "Rh(111)", "rev-vdW-DF2": 4.44, "r²SCAN+rVV10": 5.02, "optB88-vdW": 4.46, "RPBE": 6.36}, {"member": "Ru(0001)", "rev-vdW-DF2": 4.21, "r²SCAN+rVV10": 4.88, "optB88-vdW": 4.24, "RPBE": 6.14}, {"member": "Ru(10-15)", "rev-vdW-DF2": 3.84, "r²SCAN+rVV10": 4.4, "optB88-vdW": 3.98, "RPBE": 6.22}, {"member": "RuAl(110)", "rev-vdW-DF2": 4.14, "r²SCAN+rVV10": 4.69, "optB88-vdW": 4.14, "RPBE": 6.02}], "agreement": {"margin": 0.05, "all methods but RPBE": {"on_each_member's_sign": {"agree": 9, "disagree": 0}, "on_each_pair's_order": {"agree": 33, "disagree": 0, "too_close_to_tell": 3}}, "all methods": {"on_each_member's_sign": {"agree": 9, "disagree": 0}, "on_each_pair's_order": {"agree": 30, "disagree": 2, "too_close_to_tell": 4}}, "r²SCAN+rVV10 against rev-vdW-DF2": {"on_each_member's_sign": {"agree": 9, "disagree": 0}, "on_each_pair's_order": {"agree": 33, "disagree": 0, "too_close_to_tell": 3}, "mean_difference": 0.688, "mean_absolute_difference_as_percent_of_the_mean_size": 14.9, "mean_absolute_difference_in_changes_between_members_as_percent_of_their_mean_size": 30.5}, "optB88-vdW against rev-vdW-DF2": {"on_each_member's_sign": {"agree": 9, "disagree": 0}, "on_each_pair's_order": {"agree": 35, "disagree": 0, "too_close_to_tell": 1}, "mean_difference": 0.0189, "mean_absolute_difference_as_percent_of_the_mean_size": 0.8, "mean_absolute_difference_in_changes_between_members_as_percent_of_their_mean_size": 9.2}, "RPBE against rev-vdW-DF2": {"on_each_member's_sign": {"agree": 9, "disagree": 0}, "on_each_pair's_order": {"agree": 31, "disagree": 2, "too_close_to_tell": 3}, "mean_difference": 1.95, "mean_absolute_difference_as_percent_of_the_mean_size": 42.3, "mean_absolute_difference_in_changes_between_members_as_percent_of_their_mean_size": 28.5}}}]}